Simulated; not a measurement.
{"formula": "Sr2MgN2", "space_group": "Ibam", "property": "Bader charges", "method": {"name": "r²SCAN, with Bader's analysis of the density", "program": "our DFT code", "known_error": "In our tests on over 100 crystals, our DFT code's and VASP's mean charges of an element differed by 0.01 e in the median, and by about 0.3 e at most, in perchlorates, where our DFT code's match a calculation with all the electrons."}, "notes": ["A Bader charge is not an oxidation state: in a salt it's usually smaller, and in an alloy it also counts how the atoms share the space.", "Our own script averages the atoms' charges, and gives any maximum of the density on a bond between two like atoms of a non-metal or metalloid to those atoms.", "The remaining notes are on the crystal's structure and ground state.", "The gap in r²SCAN is typically 20 to 30% too narrow, by our tests."], "values": {"mean_charges_e": {"Sr": 1.37, "Mg": 1.64, "N": -2.19}, "mean_basin_volumes_Å3": {"Sr": 18.3, "Mg": 5.3, "N": 21.7}}, "structure": {"cell": {"a": 6.058, "b": 10.223, "c": 5.507}, "sites": [["Sr", "8j", 0.1418, 0.35, 0], ["Mg", "4a", 0, 0, 0.25], ["N", "8j", 0.2138, 0.1029, 0]], "relaxed_in": "r²SCAN", "starting_structure": "a calculated one from the Alexandria database"}, "ground_state": {"method": "r²SCAN", "program": "our DFT code", "energy_above_hull_meV_per_atom": 70, "magnetic_order": "none"}, "run_times": {"this_property": ["Our DFT code, r²SCAN single point with Bader charges (10 atoms, 240 k-points): 12 s on 4 vCPUs (AMD EPYC)."]}}